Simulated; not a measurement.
{"formula": "Cs5AgO2Se", "space_group": "P4/mmm", "property": "effective masses", "method": {"name": "r²SCAN+rVV10 without spin–orbit coupling or phonons, as the bare bands' conductivity masses, averaged over each edge's carriers at 300 K", "program": "The DFT code and BoltzTraP2 26.3.1"}, "notes": ["A carrier's mass is the harmonic mean over directions.", "The distance to the next band is the least at one k-point, among the states within 0.1 eV of the edge.", "Values are capped at 50 mₑ. A heavier mass is only rough, and the interpolation's noise can make it far too light.", "The remaining notes are on the crystal's structure and ground state.", "r²SCAN+rVV10 puts Cu's and Ag's filled d levels too high, so such a compound's gap is typically 0.6 to 1.1 eV too narrow, and can close."], "caution": "Some of these results are doubtful; see the notes after them.", "values": {"electron_mass_mₑ": 1.2, "electron_masses_by_direction_mₑ": {"in the ab plane": 1.1, "along c": 1.3}, "electron_density_of_states_mass_mₑ": 2.1, "effective_density_of_conduction_states_at_300_K_per_cm3": 7.7e+19, "conduction_bottom_at": "X", "distance_to_the_next_conduction_band_eV": 1.2, "hole_mass_mₑ": 1.9, "hole_masses_by_direction_mₑ": {"in the ab plane": 1.3, "along c": "over 50"}, "hole_density_of_states_mass_mₑ": 7.1, "effective_density_of_valence_states_at_300_K_per_cm3": 4.7e+20, "valence_top_at": "Z", "distance_to_the_next_valence_band_eV": 0.0}, "structure": {"cell": {"a": 5.81, "c": 9.748}, "sites": [["Cs", "1a", 0, 0, 0], ["Cs", "4i", 0, 0.5, 0.2546], ["Ag", "1b", 0, 0, 0.5], ["O", "2g", 0, 0, 0.2944], ["Se", "1c", 0.5, 0.5, 0]], "relaxed_in": "r²SCAN+rVV10", "starting_structure": "a calculated one from the Alexandria database"}, "ground_state": {"method": "r²SCAN+rVV10", "program": "dft", "energy_above_hull_meV_per_atom": 19, "magnetic_order": "none"}, "notes_on_the_results": {"notes": ["Holes, whose edge lies at Z: 1.30 mₑ in the ab plane and 51 along c, with a harmonic mean of 1.92. Their density-of-states mass, with all bands and valleys, is 7.06 mₑ. Two bands meet at the edge, to within 5 meV.", "HSE06 puts the conduction bottom at Γ, so the electrons' masses may differ from these.", "With spin–orbit coupling the conduction bottom is at Γ, so the electrons' masses may differ from these.", "The gap of these bands, 1.35 eV, is well under HSE06's with spin–orbit coupling, 2.34, so their edges may be other states than the real ones, or have other shapes."], "on_the_method": {"known_error": "These bands' gap is far from HSE06's, which our tests don't cover, and a light band's mass can then be off by a factor of two or more."}}, "run_times": {"this_property": ["r²SCAN+rVV10 single point with band energies, 2 runs (9 atoms, 36 k-points): 10 s (bands at 1 k-point) and 23 s (bands at 24 k-points) on 4 vCPUs (Intel Xeon).", "r²SCAN+rVV10 single point with band energies, 5 runs (9 atoms, 36 k-points): from 6 s (bands at 180 k-points) to 20 s (bands at 320 k-points) on 16 vCPUs, summing to 67 s.", "BoltzTraP2, band interpolation and Boltzmann transport (9 atoms, 3 bands, 536 irreducible k-points): 10 s on 4 vCPUs (AMD EPYC).", "Together these used 21 vCPU-minutes."]}}